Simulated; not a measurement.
{"formula": "Ba2InAlSe5", "space_group": "Cmc2_1", "property": "lattice thermal conductivity", "of": {"temperature_K": 600}, "method": {"name": "the phonons' Boltzmann equation with three-phonon, four-phonon and isotope scattering, and wave-like tunnelling between branches, on forces from r²SCAN+rVV10", "program": "The DFT code, phono3py 4.13 and FourPhonon 1.3, with our own scripts for the force constants", "known_error": "In our tests near 300 K, some in PBEsol, crystals that were too anharmonic for this method or had imaginary modes came out at 0.3 to 4 times the measured value."}, "notes": ["The crystal is taken as perfectly ordered, and any mixing of its elements on one kind of site, as in a solid solution, would usually lower the conductivity, and greatly if their masses differ widely.", "An element's sites are numbered in the order in which the structure lists them.", "Wavevectors q are in the reciprocal axes of the conventional cell.", "The remaining notes are on the crystal's structure and ground state.", "The gap in r²SCAN+rVV10 is typically 20 to 30% too narrow, by our tests."], "caution": "Some of these results are doubtful; see the notes after them.", "values": {"conductivity_W_per_m_K": null}, "structure": {"cell": {"a": 4.104, "b": 19.364, "c": 12.904}, "sites": [["Ba", "4a", 0, 0.1153, 0], ["Ba", "4a", 0, 0.1228, 0.3786], ["In", "4a", 0, 0.2214, 0.659], ["Al", "4a", 0, 0.436, 0.2401], ["Se", "4a", 0, 0.0472, 0.638], ["Se", "4a", 0, 0.2855, 0.0193], ["Se", "4a", 0, 0.3163, 0.2999], ["Se", "4a", 0, 0.3543, 0.6879], ["Se", "4a", 0, 0.4957, 0.3986]], "relaxed_in": "r²SCAN+rVV10", "starting_structure": "a calculated one from the Alexandria database"}, "ground_state": {"method": "r²SCAN+rVV10", "program": "dft", "energy_above_hull_meV_per_atom": 35, "magnetic_order": "none"}, "notes_on_the_results": {"notes": ["The conductivity isn't settled, since at 600 K the calculated widths of its phonons are on average 8.5% of their frequencies, and we trust this perturbation theory only up to 8%. Without four-phonon scattering, whose calculated rates are unsure once they are so high, the mean width would be 5.3%. The fitted force constants give no imaginary phonon.", "The solution itself came to 0.56 W/(m K), as a mean over directions. That and the figures below may be far off, and count as no values. In our tests, crystals that were too anharmonic mostly came out at 0.4 to 0.9 times their measured conductivities, but CuI at 4 times. The force constants were fitted to the forces in 78 randomly displaced supercells, with Born charges found by perturbation theory with r²SCAN.", "By direction, the solution came to 0.87 W/(m K) along a, 0.37 along b and 0.45 along c.", "The heat capacity is 1.44 MJ/(m³ K). In displacements as large as classical thermal motion's, the cubic forces are 29% of the harmonic ones. The strongest bonds set that figure, which says little of a loosely held atom. Over all the modes, most of which carry little heat, the phonons' widths are on average 8.5% of their frequencies, and would be 5.3% without four-phonon scattering. Four-phonon collisions make 24% of the scattering of those that carry the heat.", "Half of the heat is carried by phonons below 33 cm⁻¹, and nine tenths below 134, in a spectrum that reaches 406 and whose widest gap runs from 209 to 285. Half is carried by free paths of over 4.1 nm, in modes that hold 1.1% of the heat capacity. Half is carried by phonons that are faster than 1.6 km/s, and half by those that live longer than 2.5 ps. These medians follow whichever modes still carry the heat, so more scattering can raise them. Those figures are of the mean over directions. In the worst one, half of the heat is carried by modes that hold 0.08% of the heat capacity, and the carriers' velocities have a median component that way of 1.7 km/s, and their lifetimes a median of 7.2 ps. In the best, those are 2.9%, 1.3 km/s and 1.2 ps.", "By frequency, in steps of 50 cm⁻¹ from zero, the shares of the heat are 60, 24, 8, 2, 0, 1 and 1%, with 4% above 350. By branch, counted from the lowest at each wavevector, the first 6 carry 19, 20, 14, 4, 2 and 1%, and the other 48 together 40%.", "These are the 8 modes with the largest shares of the heat on this mesh of 390 wavevectors, each with its number of equivalent wavevectors, its frequency, speed and lifetime, and their joint share: branch 2 at q = (0, 1/3, 0), ×2, 12 cm⁻¹, 2.1 km/s, 34 ps, 3.6%; branch 1 at q = (0, 0, 1/5), ×2, 9 cm⁻¹, 1.8 km/s, 46 ps, 2.9%; branch 3 at q = (0, 0, 1/5), ×2, 18 cm⁻¹, 3.3 km/s, 13 ps, 2.8%; branch 1 at q = (1/13, 0, 0), ×2, 14 cm⁻¹, 2.2 km/s, 20 ps, 2.5%; branch 2 at q = (1/13, 0, 1/5), ×4, 16 cm⁻¹, 1.9 km/s, 15 ps, 2.3%; branch 2 at q = (1/13, 1/3, 1/5), ×8, 19 cm⁻¹, 1.8 km/s, 9.2 ps, 2.2%; branch 1 at q = (1/13, 0, 1/5), ×4, 16 cm⁻¹, 2.0 km/s, 13 ps, 2.0%; branch 1 at q = (0, 1/3, 0), ×2, 11 cm⁻¹, 1.8 km/s, 28 ps, 2.0%. The modes nearest Γ also stand for the longer waves that the mesh misses, so their shares, and those of the lowest frequencies, depend on the mesh. The four-phonon rates are sampled at random, so the lifetime and share of a mode that is scattered mostly that way can be far off.", "It would be 24% higher without four-phonon scattering, the same with one isotope of each element, and the same by relaxation times, which treat every collision as resisting the flow. Tunnelling between modes gives 40% of it, or 0.23 W/(m K), which is left out of the shares of the heat above. Our own correction for the longest sound waves, which phono3py's mesh samples poorly, gives 8% of the conductivity. In grains of 100 nm, whose walls scatter every phonon, it is 0.52 W/(m K), or 93% as much. That includes 0.23 W/(m K) of tunnelling, which was calculated again with the walls' scattering added to the modes' widths. Of the heat in those grains, tunnelling aside, half is carried below 42 cm⁻¹ and nine tenths below 147, and the lowest three branches carry 47%. With tunnelling, the conductivity within such a grain is 0.83 W/(m K) along a, 0.33 along b and 0.40 along c. Tunnelling isn't calculated again for the mean values without four-phonon scattering and with one isotope of each element, but is held at 0.23 W/(m K).", "By the fitted force constants, the lowest optical mode at Γ is 35 cm⁻¹, with 50% of its kinetic energy on Se (14% on Se1 and 12% on Se2), 29% on Ba (16% on Ba1 and 13% on Ba2) and 19% on In; and the lowest mode of the waves that double the cell, at q = (0, 0, 1/2), is 22 cm⁻¹, moving the atoms mostly along b, with 46% of its kinetic energy on Se (10% on Se4), 36% on Ba (19% on Ba2 and 17% on Ba1) and 16% on In. Under 40 cm⁻¹ the fit can be off by tens of cm⁻¹, and can hide a weak instability. A mode can be low because its atoms are heavy, so these shares needn't show which atom is held most loosely.", "At 600 K its phonons are strongly damped. Heat then also shifts their frequencies, which is left out, and can change the value by a third or more.", "A separate calculation of its harmonic spectrum, by frozen waves, found no imaginary mode at its own wavevectors."]}, "run_times": {"this_property": ["Drawing of randomly displaced supercells: 2 s on 4 vCPUs (AMD EPYC).", "r²SCAN+rVV10 single point, 82 runs: from 10 s (72 atoms, 4 k-points) to 79 s (90 atoms, 2×2×2 k-mesh) on 16 vCPUs, summing to 40 min.", "r²SCAN DFPT permittivity and Born charges with their ground state (18 atoms, 40 k-points, further k-points of its own for the field's response): 1.7 min on 16 vCPUs (Intel Xeon).", "phono3py and FourPhonon, phonon Boltzmann transport with three-phonon scattering and randomly sampled four-phonon processes, after a fit of force constants to given forces (18 atoms, 390 three-phonon q-points): 5.3 min on 16 vCPUs (Intel Xeon).", "Together these used 13 vCPU-hours."]}}